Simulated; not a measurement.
{"formula": "La6Ge2AsS3", "space_group": "C2/m", "property": "Bader charges", "method": {"name": "r²SCAN+rVV10, with Bader's analysis of the density", "program": "our DFT code", "known_error": "In our tests on over 100 crystals, our DFT code's and VASP's mean charges of an element differed by 0.01 e in the median, and by about 0.3 e at most, in perchlorates, where our DFT code's match a calculation with all the electrons."}, "notes": ["Sites are numbered by element in the order of the structure's list, and are given only where an element's atoms differ by 0.05 e or more.", "A Bader charge is not an oxidation state: in a salt it's usually smaller, and in an alloy it also counts how the atoms share the space.", "Our own script averages the atoms' charges, and gives any maximum of the density on a bond between two like atoms of a non-metal or metalloid to those atoms.", "Electrons between the atoms, as in an electride, count as an atom's unless the density has a maximum there."], "values": {"mean_charges_e": {"La": 1.62, "Ge": -1.83, "As": -1.72, "S": -1.45}, "charges_of_unlike_sites_e": {"La1": 1.6, "La2": 1.62, "La3": 1.65}, "mean_basin_volumes_Å3": {"La": 23.2, "Ge": 35.4, "As": 34.5, "S": 30.3}}, "structure": {"cell": {"a": 18.657, "b": 4.311, "c": 8.546, "beta": 102.49}, "sites": [["La", "4i", 0.1669, 0, 0.583], ["La", "4i", 0.1671, 0, 0.0844], ["La", "4i", 0.499, 0, 0.7491], ["Ge", "4i", 0.3343, 0, 0.6687], ["As", "2a", 0, 0, 0], ["S", "2c", 0, 0, 0.5], ["S", "4i", 0.3343, 0, 0.1663]], "relaxed_in": "r²SCAN+rVV10", "starting_structure": "a calculated one from the Alexandria database"}, "ground_state": {"method": "r²SCAN+rVV10", "program": "our DFT code", "energy_above_hull_meV_per_atom": 17, "magnetic_order": "none"}, "run_times": {"this_property": ["Our DFT code, r²SCAN+rVV10 single point with Bader charges (12 atoms, 288 k-points): 25 s on 16 vCPUs (AMD EPYC)."]}}